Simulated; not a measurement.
{"formula": "Ba8PtGa2", "space_group": "C2/m", "property": "magnetic moments under pressure", "method": {"name": "r²SCAN+rVV10, from cells of slightly less and more volume with the shape and atoms relaxed, at 0 K", "program": "dft", "known_error": "In our tests of r²SCAN on three strongly magnetic metals, the net moment's fall with pressure was within 12% of the measured one in two of them, but three times too small in YFe₂, and in 29 crystals whose d ln m/d ln V was 1 or more, another meta-GGA found no magnetic order in half, and typically differed by a factor of two in the rest."}, "notes": ["Its molecules, chains or layers are only weakly bound to one another, so the modulus, and any slope per GPa, is rough.", "The values leave out spin–orbit coupling.", "The remaining notes are on the crystal's structure and ground state.", "r²SCAN+rVV10 can give a metal moments that are too large, or that the real one lacks, and can choose the wrong order."], "caution": "The crystal's structure or ground state is in some doubt; see the notes after the results.", "structure": {"cell": {"a": 25.894, "b": 4.523, "c": 9.093, "beta": 91.11}, "sites": [["Ba", "4i", 0.1173, 0, 0.5176], ["Ba", "4i", 0.12, 0, 0.9938], ["Ba", "4i", 0.2507, 0, 0.2592], ["Ba", "4i", 0.4874, 0, 0.7674], ["Pt", "2a", 0, 0, 0], ["Ga", "4i", 0.3472, 0, 0.7361]], "relaxed_in": "r²SCAN+rVV10", "starting_structure": "a calculated one from the Alexandria database"}, "values": {"log_moment_slope_with_log_volume": 0.28, "hydrostatic_bulk_modulus_GPa": 12.0}, "ground_state": {"method": "r²SCAN+rVV10", "program": "dft", "energy_above_hull_meV_per_atom": 42, "magnetic_order": "ferrimagnetic", "kind_of_order_is_decided_in_this_method": false}, "notes_on_the_results": {"notes": ["With 2% less and more volume (steps of 0.02 in ln V), and the shape and atoms relaxed, in the same magnetic order, the pressure changes by +0.25 and −0.23 GPa, which is a bulk modulus of 12.0 GPa. Each 1% of volume changes a by 0.42%, b by 0.14% and c by 0.44%, and the angles too.", "The integral of the spin density's size, which is 0.29 μB per atom, changes by −0.59% when squeezed and by +0.54% when stretched, so d ln m/d ln V is 0.28. The net moment changes by −0.011 and +0.007 μB per formula unit.", "The remaining notes are on the crystal's structure and ground state.", "The magnetic order is undecided, since a rougher run with opposed spins, which are slight within the atomic spheres, ended near or below parallel spins and wasn't followed up.", "In its magnetic order, a distortion shifts atoms by up to 0.02 Å, which is averaged out in the structure that is given."]}, "run_times": {"this_property": ["r²SCAN+rVV10 relaxation in a fixed cell, 9 runs (11 atoms, 225 k-points, spin-polarised): from 3.8 min (1 step) to 10 min (4 steps) on 16 vCPUs (Intel Xeon), summing to 59 min."]}}